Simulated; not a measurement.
{"formula": "C8H8S4", "space_group": "P2_1/c", "property": "effective masses", "method": {"name": "r²SCAN+rVV10 without spin–orbit coupling or phonons, as the bare bands' conductivity masses, averaged over each edge's carriers at 300 K", "program": "The DFT code and BoltzTraP2 26.3.1"}, "notes": ["A carrier's mass is the harmonic mean over directions.", "The distance to the next band is the least at one k-point, among the states within 0.1 eV of the edge.", "A density-of-states mass gives the effective density of states at 300 K, and can lie under the conductivity mass where a band isn't parabolic.", "The remaining notes are on the crystal's structure and ground state.", "In a crystal of molecules, the gap in r²SCAN+rVV10 was typically 35 to 45% narrower than by G₀W₀ in our tests."], "caution": "Some of these results are doubtful; see the notes after them.", "structure": {"cell": {"a": 9.198, "b": 10.12, "c": 10.291, "beta": 101.59}, "sites": [["C", "4e", 0.0221, 0.1258, 0.3775], ["C", "4e", 0.0896, 0.6983, 0.085], ["C", "4e", 0.1555, 0.1873, 0.0258], ["C", "4e", 0.2289, 0.5305, 0.1987], ["C", "4e", 0.2343, 0.6451, 0.1282], ["C", "4e", 0.3544, 0.0559, 0.7611], ["C", "4e", 0.369, 0.7056, 0.0911], ["C", "4e", 0.3797, 0.6723, 0.9481], ["H", "4e", 0.2783, 0.7002, 0.8783], ["H", "4e", 0.335, 0.1591, 0.7311], ["H", "4e", 0.3631, 0.6869, 0.6019], ["H", "4e", 0.3733, 0.052, 0.8696], ["H", "4e", 0.3961, 0.5662, 0.9371], ["H", "4e", 0.4558, 0.024, 0.731], ["H", "4e", 0.4693, 0.6735, 0.1598], ["H", "4e", 0.4719, 0.7252, 0.9193], ["S", "4e", 0.0331, 0.6672, 0.4847], ["S", "4e", 0.0482, 0.0122, 0.7098], ["S", "4e", 0.2005, 0.1819, 0.4313], ["S", "4e", 0.2828, 0.0886, 0.1132]], "relaxed_in": "r²SCAN+rVV10", "starting_structure": "a measured one from the Crystallography Open Database"}, "values": {"electron_mass_mₑ": 2.9, "electron_masses_by_direction_mₑ": {"at 2° from the normal to the ab plane": 2.3, "along b": 2.4, "at 2° from a": 5.5}, "electron_density_of_states_mass_mₑ": 2.6, "effective_density_of_conduction_states_at_300_K_per_cm3": 1e+20, "conduction_bottom_at": "Γ", "distance_to_the_next_conduction_band_eV": 0.08, "hole_mass_mₑ": 11, "hole_masses_by_direction_mₑ": {"along b": 8.0, "at 2° from the normal to the ab plane": 8.6, "at 2° from a": 25}, "hole_density_of_states_mass_mₑ": 7.9, "effective_density_of_valence_states_at_300_K_per_cm3": 5.6e+20, "valence_top_at": "Γ", "distance_to_the_next_valence_band_eV": 0.0}, "ground_state": {"method": "r²SCAN+rVV10", "program": "dft", "energy_above_hull_meV_per_atom": 143, "magnetic_order": "none"}, "notes_on_the_results": {"notes": ["The remaining notes are on the crystal's structure and ground state.", "Its volume ends 8% smaller than in the measured structure from which it began. The calculation leaves out thermal and zero-point expansion."], "on_the_method": {"known_error": "We have no test on crystals of molecules or on bands as narrow as its holes', whose masses depend strongly on the functional, and whose real carriers often hop as small polarons."}}, "run_times": {"this_property": ["r²SCAN+rVV10 single point with band energies, 6 runs (80 atoms, 12 k-points): from 10 s (bands at 1 k-point) to 2.1 min (bands at 320 k-points) on 16 vCPUs, summing to 5.9 min.", "BoltzTraP2, band interpolation and Boltzmann transport (80 atoms, 8 bands, 247 irreducible k-points): 4 s on 4 vCPUs (AMD EPYC).", "Together these used 95 vCPU-minutes."]}}